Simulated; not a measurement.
{"formula": "K8ThMo6O24", "space_group": "P-1", "property": "refractive index and optical absorption", "method": {"name": "r²SCAN by independent particles, moved to HSE06's gap, without excitons, local fields, phonons or spin–orbit coupling", "program": "dft", "known_error": "In our tests on 54 crystals with direct gaps over 1.2 eV, it missed the refractive index measured below the gap by 3% on average, while Abbe numbers were about a quarter too high, and absorption near the edge was often only half the measured."}, "notes": ["The onsets share the error of HSE06's gap. In our tests on 35 oxides of early transition metals to which it gave over 4 eV, HSE06's gap was always wider than the measured one, mostly an edge of absorption, by 1.0 eV on average.", "Coordinates of k are in the reciprocal axes of the conventional cell.", "The remaining notes are on the crystal's structure and ground state.", "In a wide-gap oxide of Ti, V, Nb, Ta, Mo or W, the gap in r²SCAN is typically 0 to 15% below the measured edge of absorption, by our tests."], "values": {"refractive_index_at_long_wavelengths": 1.84, "electronic_permittivity": 3.4, "refractive_index_at_589_nm": 1.88, "refractive_index_at_589_nm_by_polarisation": {"at 31° from c": 1.87, "at 56° from b": 1.88, "at 29° from a": 1.89}, "birefringence_at_long_wavelengths": 0.023, "birefringence_at_589_nm": 0.025, "abbe_number": 33, "onset_of_direct_absorption_at_1_per_μm_eV": 5.57, "onset_above_band_gap_eV": 0.02, "onset_of_direct_absorption_at_10_per_μm_eV": 5.84, "direct_absorption_at_589_nm_per_μm": 0, "efficiency_of_an_ideal_solar_cell_0.5_μm_thick_by_direct_absorption_percent": 0.0}, "structure": {"cell": {"a": 10.254, "b": 10.264, "c": 14.49, "alpha": 75.76, "beta": 83.06, "gamma": 61.76}, "sites": [["K", "2i", 0.0053, 0.1436, 0.0447], ["K", "2i", 0.0099, 0.3458, 0.4591], ["K", "2i", 0.0202, 0.7476, 0.2471], ["K", "2i", 0.3105, 0.7046, 0.4521], ["K", "2i", 0.3241, 0.4867, 0.0496], ["K", "2i", 0.3274, 0.1804, 0.9582], ["K", "2i", 0.3319, 0.0764, 0.252], ["K", "2i", 0.3352, 0.9917, 0.5517], ["Th", "2i", 0.3057, 0.5687, 0.7495], ["Mo", "2i", -0.0014, 0.9482, 0.6483], ["Mo", "2i", 0.0015, 0.5516, 0.8543], ["Mo", "2i", 0.3258, 0.3872, 0.3436], ["Mo", "2i", 0.331, 0.8937, 0.8448], ["Mo", "2i", 0.3354, 0.2988, 0.6437], ["Mo", "2i", 0.3496, 0.7714, 0.1445], ["O", "2i", 0.003, 0.1213, 0.6045], ["O", "2i", 0.0041, 0.3757, 0.8956], ["O", "2i", 0.0386, 0.073, 0.2298], ["O", "2i", 0.0489, 0.5944, 0.7304], ["O", "2i", 0.1445, 0.0486, 0.4092], ["O", "2i", 0.1538, 0.3051, 0.1039], ["O", "2i", 0.1648, 0.5381, 0.8985], ["O", "2i", 0.1758, 0.3014, 0.611], ["O", "2i", 0.1764, 0.0252, 0.8962], ["O", "2i", 0.179, 0.793, 0.6294], ["O", "2i", 0.1942, 0.5168, 0.408], ["O", "2i", 0.2017, 0.787, 0.0851], ["O", "2i", 0.2499, 0.4279, 0.2315], ["O", "2i", 0.2969, 0.7404, 0.832], ["O", "2i", 0.3077, 0.7525, 0.266], ["O", "2i", 0.3262, 0.4826, 0.5995], ["O", "2i", 0.3421, 0.3002, 0.7672], ["O", "2i", 0.3648, 0.9895, 0.7341], ["O", "2i", 0.3538, 0.2052, 0.4019], ["O", "2i", 0.3741, 0.934, 0.1029], ["O", "2i", 0.4875, 0.8194, 0.9157], ["O", "2i", 0.4869, 0.4038, 0.8708], ["O", "2i", 0.4968, 0.1661, 0.5985], ["O", "2i", 0.5003, 0.3959, 0.3336]], "relaxed_in": "r²SCAN", "starting_structure": "a measured one from the Crystallography Open Database"}, "ground_state": {"method": "r²SCAN", "program": "dft", "energy_above_hull_meV_per_atom": 2, "magnetic_order": "none"}, "notes_on_the_results": {"notes": ["Every transition is moved up by 1.13 eV, which makes the least direct gap 5.55 eV, as in HSE06. That is also its band gap, to within 0.02 eV.", "The transition across r²SCAN's least direct gap, at the zone-boundary point k = (0.5, 0.5, 0), is weak: its Kane energy 2|p|²/m is 0.02 eV, as a mean over polarisations. Several states lie at each end, and the Kane energy is summed over those at one end. The first transition at that point whose mean Kane energy is 1 eV or more lies 0.53 eV higher.", "Some polarisation reaches 1 per μm at 5.55 eV, and at 5.67 eV all of them do, a spread of 0.12 eV. The first polarisation lies at 57° from a and the last at 33° from c, 80° apart. In between, the strongest absorption falls back to 2.0 per μm, at 5.63 eV.", "Up to 13 eV, the mean ε₂, smoothed by 0.1 eV, has peaks of 6.3 at 6.3 eV, 5.0 at 9.1 eV and 3.4 at 11.2 eV."]}, "run_times": {"this_property": ["HSE06 single point with band energies (78 atoms, 4 k-points, bands at 7 k-points): 2.6 min on 32 vCPUs (Intel Xeon).", "r²SCAN single point with independent-particle optics (78 atoms, 18 k-points, 657 bands, k·p interpolation between the k-points): 2.1 min on 16 vCPUs (AMD EPYC).", "r²SCAN single point with independent-particle optics (78 atoms, 18 k-points, 1 k-point for the optics, 227 empty bands): 95 s on 16 vCPUs (AMD EPYC).", "Together these used 2.4 vCPU-hours."]}}